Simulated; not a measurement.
{"formula": "ScMg5Au6", "space_group": "Immm", "property": "plasma frequency and Fermi velocity", "method": {"name": "r²SCAN", "program": "The DFT code and BoltzTraP2 26.3.1", "known_error": "In our tests on 28 metals, its plasma frequencies missed the measured ones by 13% in the median and were mostly too high, most of all in the magnets Fe and FeSn, at 1.7 and 2.6 times the measured."}, "notes": ["BoltzTraP2 interpolated the bands from 2800 irreducible k-points. The sums over the Fermi surface are at 300 K, without spin–orbit coupling. The plasma frequency is Drude's, unscreened. All electrons are taken to have one mean free path λ, which isn't calculated. Correlations that make electrons heavier are left out."], "structure": {"cell": {"a": 4.665, "b": 6.586, "c": 13.963}, "sites": [["Sc", "2a", 0, 0, 0], ["Mg", "2d", 0.5, 0, 0.5], ["Mg", "4i", 0, 0, 0.3336], ["Mg", "4j", 0.5, 0, 0.1668], ["Au", "4h", 0, 0.2508, 0.5], ["Au", "8l", 0, 0.2511, 0.1668]], "relaxed_in": "r²SCAN", "starting_structure": "a calculated one from the Alexandria database"}, "values": {"plasma_frequency_eV": 6.08, "rms_fermi_velocity_1e5_m_per_s": 8.55, "resistivity_times_mean_free_path_1e-16_ohm_m2": 12.2, "lowest_plasma_frequency_eV": 5.53, "highest_plasma_frequency_eV": 6.5, "resistivity_times_mean_free_path_along_best_axis_1e-16_ohm_m2": 11.0, "resistivity_times_mean_free_path_along_worst_axis_1e-16_ohm_m2": 14.5}, "ground_state": {"method": "r²SCAN", "program": "dft", "energy_above_hull_meV_per_atom": 13, "magnetic_order": "none"}, "notes_on_the_results": {"notes": ["The plasma frequency is 6.50 eV along b, 6.17 along a and 5.53 along c, with a root mean square of 6.08. On their own k-mesh, these sums have 0.35 states per eV and atom at the Fermi level.", "The resistivity times λ is 11.0 × 10⁻¹⁶ Ω m² along b, 11.5 along a and 14.5 along c, with a harmonic mean of 12.2."]}, "run_times": {"this_property": ["r²SCAN single point with band energies, 12 runs (12 atoms, 192 k-points): from 9 s (bands at 66 k-points) to 41 s (bands at 933 k-points) on 16 vCPUs, summing to 4.7 min.", "BoltzTraP2, band interpolation and Boltzmann transport, 5 runs (12 atoms, 8 bands): from 10 s (66 irreducible k-points) to 68 s (2,800 irreducible k-points) on 4 vCPUs (AMD EPYC), summing to 2.1 min.", "Together these used 83 vCPU-minutes."]}}